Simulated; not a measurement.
{"formula": "Ag2CO3", "space_group": "P2_1/m", "property": "point defect", "of": {"defect": "Er on Ag's site"}, "method": {"name": "r²SCAN supercell at one k-point, searched from several starting structures in PBEsol, corrected for its size, and set against HSE06's band edges, with the 4f electrons of Er held in the core, as many as Er³⁺ has", "program": "VASP 6.6.1, with our DFT code for the band edges and the permittivity, and pydefect 0.10.1 for the correction", "known_error": "This sort of defect wasn't checked systematically, but donors' levels deeper than 0.1 eV were 0.4 eV from measured ones on average, and anion vacancies' 0.6 eV; any level at which the 4f shell of Er gains or loses an electron is missing, and so is any charge that needs one; formation energies were 0.5 eV off for Schottky and Frenkel pairs, nearly all in halides, and a like calculation of neutral oxygen vacancies was 0.8 eV off."}, "notes": ["Charges from +2 to 0 were calculated, in a supercell of 72 atoms whose images lie 9.8 Å apart. There, at one mean-value k-point, away from Γ, VASP relaxed eleven defect structures with PBEsol, and then, with r²SCAN, the best at each charge that the defect held. A relaxation stops, often at its first step in the second functional, once it is predicted to gain under 4 meV more in the first or 8 meV in the second, and that gain is counted. One that runs out of steps may have up to 50 meV left. The size correction (after Kumagai and Oba) uses a static permittivity taken as 8.9 to 16.7 by axis. In our DFT code's perturbation theory with r²SCAN a polar vibration is too near zero in frequency to fix the permittivity, and that vibration is taken as real and very soft.", "The 4f electrons of Er are held in the core, so any band edge, level or trapping that they would bring is left out.", "Only the nearest neighbours are listed, so longer bonds may be left out.", "The remaining notes are on the crystal's structure and ground state.", "r²SCAN puts Cu's and Ag's filled d levels too high, so such a compound's gap is typically 0.8 to 1.5 eV too narrow, and can close."], "caution": "Some of these results are doubtful; see the notes after them.", "values": {"host_band_gap_eV": 1.88, "stable_charges": [2, 1], "further_charges_may_be_stable": true, "transition_levels": [{"charges": "+2/+1", "above_valence_band_eV": null, "below_conduction_band_eV": null}], "formation_energy_with_fermi_level_at_valence_band_top_eV": {"+2": 1.39, "+1": null}, "formation_energy_with_fermi_level_in_mid_gap_eV": 3.27, "growth_for_these_energies": {"chemical_potentials_from_elements_at_0_K_eV": {"Er": -9.5, "Ag": 0.0}, "in_equilibrium_with": ["elemental Ag", "solid CO₂ from the Materials Project", "solid Er₂(CO₃)₃ (structure by analogy)"]}}, "structure": {"cell": {"a": 3.182, "b": 9.643, "c": 4.901, "beta": 93.57}, "sites": [["Ag", "4f", 0.2359, 0.0716, 0.2007], ["C", "2e", 0.7958, 0.25, 0.715], ["O", "2e", 0.9721, 0.25, 0.9607], ["O", "4f", 0.2915, 0.6348, 0.4066]], "relaxed_in": "r²SCAN", "starting_structure": "a measured one from the Crystallography Open Database"}, "ground_state": {"method": "r²SCAN", "program": "our DFT code", "energy_above_hull_meV_per_atom": 0, "magnetic_order": "none"}, "notes_on_the_results": {"notes": ["Aligned by the mean electrostatic potential, HSE06's valence-band top lies 0.78 eV below r²SCAN's, and its conduction-band bottom 0.30 eV above r²SCAN's, whose gap is 0.80 eV with the supercell's settings. Unless it is said below, a deep level stays put while those edges move, so its depth changes by that edge's shift.", "The level (+2/+1) isn't settled: at a charge of +1, no state was found that holds its electron, but with a calculated band mass of 0.74 free-electron masses that would be bound too tightly for a hydrogen-like model. It isn't known whether the defect can turn negative.", "At a charge of +2, it has 5 O at 2.19 to 2.36 Å, where Ag had 4 O at 2.22 to 2.70 Å, and lies 0.5 Å off the site.", "At a charge of 0 it or the atoms near it can rearrange, but the best such structure that was found misses being stable by 0.13 eV where it comes nearest: it has 5 O at 2.20 to 2.26 Å, where Ag had 4 O at 2.22 to 2.70 Å, and lies 0.4 Å off the site, and one O atom has moved 0.8 Å towards the defect's site.", "By these energies the crystal can't form from O₂ at 1000 K and 1 bar (−1.10 eV for O), so the growth that needs the least of that gas is taken, whether or not it is the best.", "These further numbers aren't settled. By r²SCAN's own states, at +2 and 0, (+2/0) lies 0.10 eV below the conduction-band bottom. A carrier in a wide orbital is counted from its band edge there, and moves with it from r²SCAN to HSE06. The energy of so spread an electron depends on the cell. At its one k-point, the perfect crystal's lowest empty level lies 0.40 eV above the conduction-band bottom. With a calculated band mass of 0.74 free-electron masses, a hydrogen-like model would bind the electron at a charge of +1 by roughly 0.29 eV, though it doesn't hold for so tight an orbit.", "Whether a charge more negative than +1 is stable isn't known, since that turns on an energy that this method can't give.", "These numbers aren't settled, and are only for information. With the Fermi level at the valence-band top, the formation energy came out at 3.02 eV or less at a charge of +1 and 4.83 eV or less at 0. A bound isn't a run's energy, but that of the next charge with a weakly bound carrier added."]}, "run_times": {"this_property": ["Our DFT code, r²SCAN single point (12 atoms, 56 k-points): 8 s on 4 vCPUs (Intel Xeon 6975P-C).", "Our DFT code, HSE06 single point with band energies (12 atoms, 108 k-points, bands at 5 k-points): 65 s on 16 vCPUs (AMD EPYC).", "Our DFT code, r²SCAN single point with band energies (12 atoms, 135 k-points, bands at 4 k-points): 7 s on 4 vCPUs (Intel Xeon).", "Our DFT code, r²SCAN DFPT Γ-point phonons, permittivity and Born charges with their ground state (12 atoms, 96 k-points, further k-points of its own for the field's response): 5.8 min on 4 vCPUs (Intel Xeon Platinum 8375C).", "Our DFT code, r²SCAN DFPT Γ-point phonons with their ground state (12 atoms, 432 k-points): 5 s on one H100 GPU.", "pydefect, finite-size charge corrections, 7 runs: 2 to 3 s each on 4 vCPUs (AMD EPYC), summing to 19 s.", "Its runs, timed or not, include those on the perfect crystal, and any on an element, but not those behind its hull of competing phases."]}}